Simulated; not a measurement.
{"formula": "BeCl2", "space_group": "Ibam", "property": "spin–orbit splittings at the band edges", "method": {"name": "r²SCAN with spin–orbit coupling", "program": "dft", "known_error": "In our tests on 11 semiconductors with no atom heavier than tellurium, r²SCAN's split-off energies were typically 5% under the measured ones (in Carrier and Wei, arXiv:cond-mat/0403409), while its gaps are usually too narrow, and its spin splittings have had only one test against measurement (Sakano et al., arXiv:1205.3005)."}, "notes": ["The bands, and so the gap, were made self-consistent with spin–orbit coupling, with no atom moved.", "The crystal has an inversion, which with time reversal keeps every level twofold, so no band's spins are split.", "Coordinates of k are in the reciprocal axes of the conventional cell.", "The remaining notes are on the crystal's structure and ground state.", "A real form can lie above another if it is made at high pressure or temperature. DFT can also misrank two forms, as r²SCAN puts rutile above anatase, and hcp Co above bcc.", "The gap of a halide in r²SCAN+rVV10 is typically 25 to 35% too narrow, by our tests."], "caution": "The crystal's structure or ground state is in some doubt; see the notes after the results.", "values": {"r²SCAN_gap_without_the_coupling_eV": 7.03, "r²SCAN_gap_with_the_coupling_eV": 7.03, "valence_top_at": "near k = (0.53, 0, 0.01)", "conduction_bottom_at": "Γ", "valence_spin_splitting_meV": 0, "valence_spin_splitting_coefficient_α_eV_Å": 0, "conduction_spin_splitting_meV": 0, "conduction_spin_splitting_coefficient_α_eV_Å": 0}, "structure": {"cell": {"a": 5.155, "b": 9.693, "c": 5.204}, "sites": [["Be", "4a", 0, 0, 0.25], ["Cl", "8j", 0.2129, 0.1135, 0]], "relaxed_in": "r²SCAN+rVV10", "starting_structure": "a measured one from the Crystallography Open Database"}, "ground_state": {"method": "r²SCAN+rVV10", "program": "dft", "energy_above_hull_meV_per_atom": 16, "magnetic_order": "none"}, "notes_on_the_results": {"notes": ["Without the coupling, neither edge is a threefold level that lies clear of the other bands, so no split-off energy is given.", "The remaining notes are on the crystal's structure and ground state.", "The crystal lies 16 meV per atom above another structure of this formula, a measured one (COD 1526854) in space group I4_1/acd."]}, "run_times": {"this_property": ["r²SCAN single point, 2 runs (6 atoms): 5 s (75 k-points) and 6 s (300 k-points) on 4 vCPUs (AMD EPYC).", "r²SCAN single point with band energies, 2 runs (6 atoms, 75 k-points): 5 s (bands at 11 k-points) and 6 s (bands at 96 k-points) on 4 vCPUs (AMD EPYC).", "r²SCAN+SOC single point with band energies (6 atoms, 75 k-points, with a search for the band edges over many further k-points): 6 s on 16 vCPUs (AMD EPYC).", "Together these used 3.1 vCPU-minutes."]}}